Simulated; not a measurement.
{"title": "H* + H* → H₂(g), at two bonded surface atoms (Al–H and Sb–H) on AlSb(110)", "sort": "recombinative desorption", "process": "epitaxy on AlSb from the vapour, or its doping, pretreatment or contamination", "equation": "H* + H* → H₂(g)", "surface": "AlSb(110): unreconstructed, and the face of cleavage rather than the usual one of growth. It is clean but for the reacting site. The site is two bonded surface atoms (Al and Sb), which each bear H. In the equation, * marks a group on the surface.", "series": [{"series": "recombinative desorption, as the crystal changes (reaction: H* + H* → H₂(g); face: (110); cover of the other sites: none; site: two bonded surface atoms)", "what_changes": "the crystal", "here": "AlSb, at two bonded surface atoms (Al–H and Sb–H)"}, {"series": "recombinative desorption, as the reaction changes (crystal: AlSb; face: (110); cover of the other sites: none; site: two bonded surface atoms)", "what_changes": "the reaction", "here": "H* + H* → H₂(g), at two bonded surface atoms (Al–H and Sb–H)"}, {"series": "recombinative desorption, as the site changes (reaction: H* + H* → H₂(g); crystal: AlSb; face: (110); cover of the other sites: none)", "what_changes": "the site", "here": "at two bonded surface atoms (Al–H and Sb–H)"}], "method": {"slab": "The slab has 5 atomic layers, and was built at the bulk's r²SCAN+rVV10 lattice constants. Its lowest layer is held, as is the underside's ending of H. The top's reconstruction and cover were chosen, and weren't tested against others. For this record DFT relaxed all but the 24 held atoms of the slab's 74 (Al₃₀Sb₃₀H₁₄), in a periodic cell of 13.06 by 12.32 Å at 90° (1.61 nm²) that is 25 Å high.", "dft": "Plane-wave PAW DFT in our DFT code, with a cutoff of 510 eV (around which the plane waves fade out), a 2×2 mesh of k-points shifted from Γ by 0.5 and 0.5 of a step, Gaussian smearing of 0.02 eV and a dipole correction. Each gas is one molecule in a box, at the same cutoff. Structures were converged on r²SCAN+rVV10's own forces, to 0.03 eV/Å unless a doubt says otherwise, by our optimiser, in which a learned potential only chooses the next point. Each energy is then a single point with a search for lower electronic states, magnetic ones included. The values in HSE06-D3(BJ), rev-vdW-DF2, RPBE and ωB97M-V are such single points on r²SCAN+rVV10's structures, and not those methods' own minima or saddles. RPBE has no dispersion term, so can put a state that dispersion binds, as it does a large adsorbed molecule, far too high.", "search": "Paths were searched with the potential PET-MAD (PET-MAD-S 1.6, learned from r²SCAN without spin), with D3(BJ) added. From 1 choice of reacting atoms it relaxed 95 poses with the bonds half made, tried to climb from 1 of them to saddles, and drove the bonds from 10 other starts, and found 11 paths, repeats included. One of the lowest paths was then tried in DFT. Each saddle has a negative curvature in DFT, and was followed down on both sides. A lower path, or another reaction altogether, may exist.", "zero_point_terms": "They are harmonic, from the vibrations of 8 atoms at and around the reacting bonds, with all the others held. Each is for r²SCAN+rVV10's own states, and needn't suit a method whose value is between others.", "warnings": "The optimiser's points go through the program's interface for dynamics, which can warn of a trajectory's energy whenever the search jumps to an unrelated structure. A real change of electronic state at a given structure shows against its single point, and is then listed as a doubt."}, "known_errors": ["This sort of step missed our check against measurements. Against 6 measured barriers to the desorption of H₂ from Si, Ge and diamond, and of HCl and HBr from Ge, with zero-point terms added and the lowest of our mechanisms for each, r²SCAN+rVV10 was off by 0.33 eV on average (15% of their mean size), and too high in 4. On the same structures the error was 0.34 eV (15%) in HSE06-D3(BJ), 0.43 eV (19%) in rev-vdW-DF2, 0.49 eV (21%) in RPBE. Of 8 differences over 0.3 eV between those cases, r²SCAN+rVV10 had the right sign in 8, and was off by 0.63 eV (39%) on average. Most of the references rest on desorption peaks with an assumed prefactor, and are uncertain by about 15%. The largest misses, on diamond, are each for one mechanism. ", "In 94 random steps of this kind, a second search with two to four times the tries found a path more than 0.1 eV lower, or one with no barrier, in 6, where barriers averaged 1.0 eV. Six slower ones hadn't ended, and neither search can find a mechanism that wasn't among its routes.", "On our structures, mostly of non-metals, VASP's single points repeated 133 of r²SCAN+rVV10's barriers to 0.008 eV on average (1% of their mean size), and 159 reaction energies to 0.012 eV (1%). A finer k-mesh moved such values by under 0.01 eV on average (under 1%), and by 0.17 eV at most.", "Energies are electronic ones, extrapolated to no smearing, with no zero-point, thermal or entropy terms and no spin–orbit coupling. They hold for this slab and coverage, and the slab's size wasn't varied for this case."], "reacting_bonds": {"site_and_mechanism": "the two groups join and leave", "bonds_to_form": ["H73–H74"], "bonds_to_break": ["Al8–H73", "Sb4–H74"]}, "outcome": "One saddle was found on the path.", "values": [{"quantity": "barrier", "definition": "The energy of the saddle less that of the surface before the step. The path itself starts 0.36 eV above the latter, and no barrier between those two was calculated.", "eV": {"r²SCAN+rVV10": 0.97, "HSE06-D3(BJ)": 1.07, "rev-vdW-DF2": 0.91, "RPBE": 0.89, "ωB97M-V": 1.28}, "agreement": "The slab's 4 methods with dispersion span 0.37 eV, or 38% of r²SCAN+rVV10's value.", "zero_point_term_to_add_eV": {"r²SCAN+rVV10": -0.05}}, {"quantity": "reverse barrier", "definition": "The energy of the saddle less that of the path's end.", "eV": {"r²SCAN+rVV10": 0.96, "HSE06-D3(BJ)": 1.05, "rev-vdW-DF2": 0.97, "RPBE": 1.0, "ωB97M-V": 1.22}, "agreement": "The slab's 4 methods with dispersion span 0.26 eV, or 27% of r²SCAN+rVV10's value.", "zero_point_term_to_add_eV": {"r²SCAN+rVV10": -0.03}}, {"quantity": "reaction energy", "definition": "The energy of the products apart less that of the surface before the step. It's negative where the step releases energy. The surface after is the lowest of 2 relaxed forms.", "eV": {"r²SCAN+rVV10": 0.09, "HSE06-D3(BJ)": 0.16, "rev-vdW-DF2": -0.01, "RPBE": -0.18, "ωB97M-V": 0.19}, "agreement": "The slab's 4 methods with dispersion lie on both sides of zero, and span 0.20 eV. RPBE, without dispersion, has the opposite sign to r²SCAN+rVV10.", "zero_point_term_to_add_eV": {"r²SCAN+rVV10": -0.09}}, {"quantity": "reaction energy before anything leaves", "definition": "The energy of the path's end less that of the surface before the step.", "eV": {"r²SCAN+rVV10": 0.01, "HSE06-D3(BJ)": 0.03, "rev-vdW-DF2": -0.06, "RPBE": -0.11, "ωB97M-V": 0.05}, "agreement": "The slab's 4 methods with dispersion disagree on the sign, and span 0.11 eV.", "zero_point_term_to_add_eV": {"r²SCAN+rVV10": -0.03}}, {"quantity": "desorption energy of what leaves", "definition": "The energy of the products apart less that of the path's end. It includes the surface's relaxation afterwards, and no barrier to it was searched for.", "eV": {"r²SCAN+rVV10": 0.08, "HSE06-D3(BJ)": 0.13, "rev-vdW-DF2": 0.05, "RPBE": -0.07, "ωB97M-V": 0.14}, "agreement": "The slab's 4 methods with dispersion agree on the sign, and span 0.09 eV. RPBE, without dispersion, has the opposite sign to r²SCAN+rVV10.", "zero_point_term_to_add_eV": {"r²SCAN+rVV10": -0.06}}], "rate_constants": {"about": "log₁₀ of rates in s⁻¹ over one saddle at one site, by harmonic transition-state theory. Each takes its method's energies, and r²SCAN+rVV10's quantum vibrations of the atoms that the zero-point terms cover, with those under 50 cm⁻¹ raised to that. The spread is that of the methods with dispersion. It isn't the whole error, since tunnelling, other paths, anharmonic motion and the other atoms' entropy are left out. None is given where a barrier is too low for the theory, or from a molecule that the method binds by under 3kT. They haven't been checked against measurements, and aren't rates of growth or etching.", "tables": [{"of": "From the surface before the step over the saddle.", "rates": [{"celsius": 400, "log10_per_second": {"r²SCAN+rVV10": 6.0, "HSE06-D3(BJ)": 5.3, "rev-vdW-DF2": 6.5, "RPBE": 6.6, "ωB97M-V": 3.8}, "spread_in_decades": 2.7}, {"celsius": 550, "log10_per_second": {"r²SCAN+rVV10": 7.3, "HSE06-D3(BJ)": 6.7, "rev-vdW-DF2": 7.7, "RPBE": 7.8, "ωB97M-V": 5.5}, "spread_in_decades": 2.2}, {"celsius": 700, "log10_per_second": {"r²SCAN+rVV10": 8.2, "HSE06-D3(BJ)": 7.7, "rev-vdW-DF2": 8.5, "RPBE": 8.6, "ωB97M-V": 6.6}, "spread_in_decades": 1.9}]}]}, "states": {"about": "All of these are r²SCAN+rVV10's, unless a key names another method. An atom's number is its place in the cell, and a bonded neighbour is any atom within about 1.3 times the sum of the covalent radii, which at a saddle can be a mere contact. Energies count from the surface before the step, with any arriving gas far away. An imaginary wavenumber is from DFT's curvature along a direction that the optimiser's model gave, so its size is a lower limit. Stiff vibrations are the harmonic ones above 1300 cm⁻¹, of the atoms around the reacting bonds alone. A slab's gap and edges are those of the whole thin slab at its k-points, surface states and underside included, so they aren't the material's own. Those points omit Γ, so they can overstate even the slab's gap, and serve only to compare states. Where a molecule has no bound empty level, its LUMO is a state of its box. The dipole is the whole cell's, and is positive where its positive end is on top.", "in_order": [{"state": "the surface before the step", "is": "a minimum", "energy_eV": 0.0, "lengths_Å": {"H73–H74": 4.18, "Al8–H73": 1.59, "Sb4–H74": 1.7}, "stiff_vibrations_per_cm": [1891, 1946], "bonded_neighbours_Å": {"Sb4": "H74 1.70, Al7 2.66, Al16 2.69, Al8 2.76", "Al8": "H73 1.59, Sb5 2.67, Sb20 2.68, Sb4 2.76", "H73": "Al8 1.59", "H74": "Sb4 1.70"}, "bader_charges_e": {"Sb4": -0.97, "Al8": 1.98, "H73": -0.73, "H74": -0.27}, "gap_eV": {"r²SCAN+rVV10": 1.51, "HSE06-D3(BJ)": 1.84}, "band_edges_from_the_vacuum_eV": {"r²SCAN+rVV10": {"highest_filled": -5.37, "lowest_empty": -3.86}, "HSE06-D3(BJ)": {"highest_filled": -5.53, "lowest_empty": -3.7}}, "dipole_e_Å": 0.12}, {"state": "the path's start", "is": "a minimum", "energy_eV": 0.36, "lengths_Å": {"H73–H74": 2.73, "Al8–H73": 1.58, "Sb4–H74": 1.79}, "other_bonds_since_the_reactants": "Al8–H74 formed"}, {"state": "the saddle", "is": "a saddle", "energy_eV": 0.97, "lengths_Å": {"H73–H74": 1.27, "Al8–H73": 1.66, "Sb4–H74": 1.96}, "angles_deg": {"Al8–H73–H74": 73, "Sb4–H74–H73": 167}, "imaginary_wavenumber_per_cm": 904, "stiff_vibrations_per_cm": [1330, 1677], "bonded_neighbours_Å": {"Sb4": "H74 1.96, Al7 2.65, Al16 2.69, Al8 3.02", "Al8": "H73 1.66, H74 1.77, Sb20 2.62, Sb5 2.63, Sb4 3.02", "H73": "Al8 1.66", "H74": "Al8 1.77, Sb4 1.96"}, "bader_charges_e": {"Sb4": -1.04, "Al8": 1.87, "H73": -0.53, "H74": -0.27}, "gap_eV": {"r²SCAN+rVV10": 1.52, "HSE06-D3(BJ)": 1.85}, "dipole_e_Å": 0.13}, {"state": "the path's end", "is": "a minimum", "energy_eV": 0.01, "lengths_Å": {"H73–H74": 0.75, "Al8–H73": 2.56, "Sb4–H74": 3.47}, "stiff_vibrations_per_cm": [4265], "bonded_neighbours_Å": {"Sb4": "Al7 2.64, Al8 2.65, Al16 2.68", "Al8": "Sb20 2.63, Sb4 2.65, Sb5 2.65", "H73": "H74 0.75", "H74": "H73 0.75"}, "bader_charges_e": {"Sb4": -1.6, "Al8": 1.69, "H73": 0.0, "H74": -0.02}, "gap_eV": {"r²SCAN+rVV10": 1.46, "HSE06-D3(BJ)": 1.79}, "dipole_e_Å": 0.21}, {"state": "the surface after the step", "is": "a minimum", "bonded_neighbours_Å": {"Sb4": "Al7 2.64, Al8 2.64, Al16 2.68", "Al8": "Sb20 2.63, Sb4 2.64, Sb5 2.64"}, "bader_charges_e": {"Sb4": -1.59, "Al8": 1.65}, "gap_eV": {"r²SCAN+rVV10": 1.43, "HSE06-D3(BJ)": 1.76}, "band_edges_from_the_vacuum_eV": {"r²SCAN+rVV10": {"highest_filled": -5.35, "lowest_empty": -3.91}, "HSE06-D3(BJ)": {"highest_filled": -5.5, "lowest_empty": -3.75}}, "dipole_e_Å": 0.15}, {"state": "the leaving gas", "is": "a molecule of H₂", "lengths_Å": {"H73–H74": 0.74}, "stiff_vibrations_per_cm": [4428], "bonded_neighbours_Å": {"H73": "H74 0.74", "H74": "H73 0.74"}, "bader_charges_e": {"H73": 0.0, "H74": 0.0}, "homo_lumo_gap_eV": {"r²SCAN+rVV10": 10.91, "HSE06-D3(BJ)": 11.49}}]}, "structures": {"about": "Positions in Å of the reacting groups and the atoms that hold them, with the vacuum along +z. The slab is periodic in its plane, so two bonded atoms may be printed a cell apart. The minima and saddles are r²SCAN+rVV10's.", "the path's start": "Sb4 2.09 4.34 16.29; Sb5 6.50 4.33 16.39; Al7 -0.13 5.61 15.56; Al8 4.67 6.23 16.11; Al16 2.14 2.98 13.95; Sb20 4.40 7.65 13.89; H73 4.24 7.00 17.43; H74 3.06 5.57 15.43", "the saddle": "Sb4 2.10 4.28 16.39; Sb5 6.53 4.26 16.40; Al7 -0.07 5.58 15.60; Al8 4.57 5.93 15.85; Al16 2.22 3.08 13.98; Sb20 4.33 7.63 13.86; H73 4.02 6.73 17.19; H74 3.13 5.88 16.88", "the path's end": "Sb4 2.18 4.34 16.36; Sb5 6.53 4.34 16.37; Al7 0.00 5.61 15.59; Al8 4.35 5.65 15.63; Al16 2.17 3.04 14.02; Sb20 4.35 7.64 13.90; H73 4.60 7.36 17.51; H74 3.94 7.03 17.67"}, "run_times": ["relaxations with the learned potential PET-MAD and D3(BJ) (74 atoms): 26 s on 8 vCPUs (AMD EPYC).", "search for the step's paths with the learned potential PET-MAD and D3(BJ) (74 atoms): 919 s on 16 vCPUs (Intel Xeon).", "r²SCAN+rVV10 relaxation in our DFT code, with the learned potential PET-MAD choosing the steps, 3 runs (72 to 74 atoms): 42 to 225 s each on 16 vCPUs (AMD EPYC, Intel Xeon).", "r²SCAN+rVV10 single point in our DFT code, with a search for lower electronic states, 7 runs (72 to 74 atoms): 89 to 420 s each on 16 vCPUs (AMD EPYC, AMD EPYC 9755, Intel Xeon).", "r²SCAN+rVV10 search for saddles and their ends in our DFT code, with the learned potential PET-MAD choosing the steps (74 atoms): 505 s on 16 vCPUs (Intel Xeon).", "r²SCAN+rVV10 relaxation of a molecule in our DFT code, with the learned potential PET-MAD choosing the steps (2 atoms): 19 s on 8 vCPUs (AMD EPYC).", "r²SCAN+rVV10 single point of a molecule in our DFT code, with a search for lower electronic states (2 atoms): 21 s on 8 vCPUs (AMD EPYC).", "rev-vdW-DF2 single point of a molecule in our DFT code, with a search for lower electronic states (2 atoms): 9 s on 8 vCPUs (AMD EPYC 9755).", "RPBE single point of a molecule in our DFT code, with a search for lower electronic states (2 atoms): 4 s on 8 vCPUs (AMD EPYC 9755).", "HSE06-D3(BJ) single point of a molecule in our DFT code, with a search for lower electronic states (2 atoms): 23 s on 8 vCPUs (AMD EPYC 9755).", "ωB97M-V single point of a molecule in our DFT code, with a search for lower electronic states (2 atoms): 43 s on 8 vCPUs (AMD EPYC 9755).", "rev-vdW-DF2 single point in our DFT code, with a search for lower electronic states (74 atoms): 100 s on 16 vCPUs (Intel Xeon).", "RPBE single point in our DFT code, with a search for lower electronic states (74 atoms): 146 s on 16 vCPUs (Intel Xeon).", "HSE06-D3(BJ) single point in our DFT code, with a search for lower electronic states (74 atoms): 1,045 s on 16 vCPUs (Intel Xeon).", "ωB97M-V single point in our DFT code, with a search for lower electronic states (74 atoms): 1,944 s on 16 vCPUs (AMD EPYC).", "rev-vdW-DF2 single points on 3 structures in our DFT code, with a search for lower electronic states (74 atoms): 231 s on 16 vCPUs (AMD EPYC).", "RPBE single points on 3 structures in our DFT code, with a search for lower electronic states (74 atoms): 308 s on 16 vCPUs (Intel Xeon Platinum 8488C).", "HSE06-D3(BJ) single points on 3 structures in our DFT code, with a search for lower electronic states (74 atoms): 1,678 s on 16 vCPUs (AMD EPYC).", "ωB97M-V single points on 3 structures in our DFT code, with a search for lower electronic states (74 atoms): 20,959 s on 16 vCPUs (Intel Xeon).", "r²SCAN+rVV10 force constants by finite differences in our DFT code, 4 runs (72 to 74 atoms): 397 to 1,058 s each on 16 vCPUs (AMD EPYC, Intel Xeon).", "r²SCAN+rVV10 force constants by finite differences in our DFT code (2 atoms): 29 s on 8 vCPUs (AMD EPYC 9755)."]}